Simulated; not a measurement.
{"material": "amorphous La₀.₆Al₀.₄O₁.₅ on InGaSb₂", "family": "amorphous insulators on silicon, germanium and other cubic channels", "design": {"channel": "InGaSb2", "host": "La", "guest": "Al", "share": 0.4, "nitrogen": 0}, "what": "one periodic stack of amorphous La₀.₆Al₀.₄O₁.₅ and InGaSb₂(001), with two interfaces", "formula": "Al26Ga24In24La40O111Sb40", "method": "A stack is periodic, with two abrupt interfaces on InGaSb₂(001), and has no native oxide, interlayer, hydrogen or fixed charge. Both of the channel's faces end in Ga and In. The insulator has just enough extra anions to take the electrons of the faces' cut bonds. The channel is an unstrained, ordered cell of eight atoms, and not a random alloy. The insulator was melted and quenched between the faces by the learned potential PET-MAD, with every mass set to 25 u, under restraints that keep the channel whole, its back bonds free of anions, the anions apart and the film unpolarised. Then r²SCAN relaxed it for up to about eight steps at one k-point, with the channel's inner planes held, and lined up the two sides by the potentials at their atoms. The insulator's edges are medians over 6 cells of the glass alone, which PET-MAD quenched and r²SCAN relaxed. They are from PBE0 with 1/ε∞ of exact exchange, in one snapshot of PET-MAD's zero-point and 300 K vibrations. The channel's edges are HSE06's at r²SCAN's lattice, with the valence edge raised as spin–orbit coupling raises r²SCAN's. The code is our DFT code, but for the channel's lattice and spin–orbit shift and the glass's ε∞, which are VASP's.", "check_against_measurements": {"summary": "This method failed its check, against internal photoemission from one group on 12 channels and photoemission from seven groups on silicon. Between channels, a change in the insulator's conduction edge over the channel's valence edge was 0.68 eV off (root mean square), where 0.5 was allowed and predicting no change gives 0.70. A change of insulator was 0.69 eV off for electrons, against 0.64, and 0.87 for holes, against 0.92. Without silica, both were about twice as far off as predicting no change. Against internal photoemission, the conduction edges of insulators other than silica lay 0.5 eV too low on silicon, on average, and 0.5 eV too high on germanium. Barriers for holes were 0.7 eV too high on average, and Al₂O₃'s and HfO₂'s on silicon 0.9 to 2.3 eV too high. Nine of the alloy channels weren't compared, SiGe among them. The channel's gap, which the barrier for electrons subtracts, is unchecked, as are the density, the permittivity and the bonds.", "properties": {}}, "caveats": ["The potential feels no long-range field, and it sets where the ions near the interface end up, and so the interface's dipole. Melting eight pairs again in r²SCAN moved their mean barriers by up to 0.7 eV, and the standard errors leave that out.", "A stack has a gap if r²SCAN gives it over 0.3 eV at its one k-point. The others are averaged in, and the mean is unsound if they are the majority.", "By our own rule, a cell is partly crystallised if its cations' strongest Bragg peak is over half a perfect crystal's. Glassy ones have 0.15 to 0.4 of it, and some lie between.", "The hybrid's gaps of these glasses can miss those of real films by about 2 eV either way. Silica's is 9.9 eV against a measured 8.9 (Afanas'ev and Stesmans, 2000)."], "caution": "Some of these results are doubtful; see the notes after them.", "this_stack": {"electron_barrier_ev": 2.959, "hole_barrier_ev": 2.889, "r2scan_gap_at_one_k_point_ev": 0.885}, "mean_of_all_stacks": {"electron_barrier_ev": 2.95, "hole_barrier_ev": 2.897, "percent_with_a_gap": 100.0}, "partly_crystallised": false, "strongest_bragg_peak_of_the_cations": 0.168, "mean_atom_of_the_channel_faces": {"bonds_to_insulator_anions": 2.0, "bonds_to_insulator_cations": 0.0, "bonds_along_the_face": 0.0, "share_with_under_four_bonds": 0.062}, "largest_force_left_ev_angstrom": 0.523, "quench_ps": 13.8, "structure_from_learned_potential": {"lattice_angstrom": [[12.697, 0.0, 0.0], [0.0, 12.697, 0.0], [0.0, 0.0, 35.232]], "sites_fractional": [["Ga", 0.9842, 0.9914, 0.4622], ["In", 0.2788, 0.2951, 0.4452], ["Ga", 0.0023, 0.5359, 0.4748], ["In", 0.1942, 0.6952, 0.4443], ["Ga", 0.5118, 0.0287, 0.4532], ["In", 0.7261, 0.2359, 0.4525], ["Ga", 0.5193, 0.4826, 0.438], ["In", 0.7928, 0.7849, 0.4518], ["Sb", 0.1109, 0.4021, 0.4104], ["Sb", 0.3828, 0.1302, 0.4056], ["Sb", 0.1141, 0.8812, 0.4101], ["Sb", 0.386, 0.6248, 0.4067], ["Sb", 0.6322, 0.361, 0.3961], ["Sb", 0.8911, 0.1284, 0.4133], ["Sb", 0.6191, 0.8822, 0.4118], ["Sb", 0.8998, 0.6304, 0.4084], ["Ga", 0.0094, 0.2584, 0.3643], ["In", 0.2493, 0.999, 0.3612], ["Ga", 0.0017, 0.7539, 0.3606], ["In", 0.2502, 0.5009, 0.3602], ["Ga", 0.4988, 0.2463, 0.3578], ["In", 0.7549, 0.005, 0.3637], ["Ga", 0.5032, 0.7568, 0.3627], ["In", 0.7626, 0.512, 0.3609], ["Sb", 0.1164, 0.125, 0.3153], ["Sb", 0.3836, 0.375, 0.3153], ["Sb", 0.1164, 0.625, 0.3153], ["Sb", 0.3836, 0.875, 0.3153], ["Sb", 0.6164, 0.125, 0.3153], ["Sb", 0.8836, 0.375, 0.3153], ["Sb", 0.6164, 0.625, 0.3153], ["Sb", 0.8836, 0.875, 0.3153], ["Ga", 0.0, 0.0, 0.2703], ["In", 0.25, 0.25, 0.2703], ["Ga", 0.0, 0.5, 0.2703], ["In", 0.25, 0.75, 0.2703], ["Ga", 0.5, 0.0, 0.2703], ["In", 0.75, 0.25, 0.2703], ["Ga", 0.5, 0.5, 0.2703], ["In", 0.75, 0.75, 0.2703], ["Sb", 0.1164, 0.375, 0.2252], ["Sb", 0.3836, 0.125, 0.2252], ["Sb", 0.1164, 0.875, 0.2252], ["Sb", 0.3836, 0.625, 0.2252], ["Sb", 0.6164, 0.375, 0.2252], ["Sb", 0.8836, 0.125, 0.2252], ["Sb", 0.6164, 0.875, 0.2252], ["Sb", 0.8836, 0.625, 0.2252], ["Ga", 0.0, 0.25, 0.1802], ["In", 0.25, 0.0, 0.1802], ["Ga", 0.0, 0.75, 0.1802], ["In", 0.25, 0.5, 0.1802], ["Ga", 0.5, 0.25, 0.1802], ["In", 0.75, 0.0, 0.1802], ["Ga", 0.5, 0.75, 0.1802], ["In", 0.75, 0.5, 0.1802], ["Sb", 0.1164, 0.125, 0.1351], ["Sb", 0.3836, 0.375, 0.1351], ["Sb", 0.1164, 0.625, 0.1351], ["Sb", 0.3836, 0.875, 0.1351], ["Sb", 0.6164, 0.125, 0.1351], ["Sb", 0.8836, 0.375, 0.1351], ["Sb", 0.6164, 0.625, 0.1351], ["Sb", 0.8836, 0.875, 0.1351], ["Ga", 0.0031, 0.9965, 0.093], ["In", 0.2504, 0.2514, 0.0878], ["Ga", 0.9955, 0.5036, 0.0904], ["In", 0.2627, 0.7367, 0.0925], ["Ga", 0.4981, 0.0015, 0.0903], ["In", 0.7532, 0.247, 0.0893], ["Ga", 0.5071, 0.4917, 0.0893], ["In", 0.754, 0.7445, 0.0885], ["Sb", 0.1079, 0.3817, 0.0449], ["Sb", 0.3846, 0.1223, 0.0408], ["Sb", 0.137, 0.8802, 0.054], ["Sb", 0.3731, 0.602, 0.0439], ["Sb", 0.6269, 0.3723, 0.0413], ["Sb", 0.8901, 0.1115, 0.0464], ["Sb", 0.606, 0.8661, 0.0481], ["Sb", 0.8945, 0.63, 0.0383], ["Ga", 0.9834, 0.2581, 0.0038], ["In", 0.2702, 0.9671, 0.9991], ["Ga", 0.0457, 0.7652, 0.0039], ["In", 0.2002, 0.5362, 0.9969], ["Ga", 0.5345, 0.2123, 0.999], ["In", 0.7372, 0.0001, 0.0058], ["Ga", 0.4631, 0.751, 0.0057], ["In", 0.7912, 0.469, 0.9948], ["Al", 0.1437, 0.5913, 0.6959], ["O", 0.6229, 0.5339, 0.4673], ["O", 0.8215, 0.4888, 0.7494], ["La", 0.8028, 0.8521, 0.7448], ["O", 0.8354, 0.7867, 0.8051], ["O", 0.2349, 0.8908, 0.8629], ["O", 0.6324, 0.366, 0.6677], ["O", 0.3354, 0.9322, 0.6072], ["O", 0.611, 0.1242, 0.4693], ["O", 0.3799, 0.849, 0.7894], ["O", 0.5634, 0.8307, 0.6522], ["O", 0.0531, 0.2076, 0.9618], ["La", 0.2525, 0.0632, 0.8955], ["O", 0.1959, 0.2201, 0.4924], ["O", 0.0328, 0.2204, 0.809], ["O", 0.7245, 0.146, 0.6008], ["O", 0.7199, 0.7177, 0.5005], ["O", 0.9691, 0.4342, 0.8039], ["La", 0.1498, 0.5666, 0.8049], ["O", 0.6036, 0.0379, 0.6801], ["La", 0.4019, 0.6118, 0.5917], ["Al", 0.1549, 0.3373, 0.5178], ["O", 0.8766, 0.3866, 0.6804], ["O", 0.2376, 0.1465, 0.7146], ["O", 0.495, 0.5409, 0.9032], ["O", 0.3494, 0.1274, 0.6447], ["Al", 0.7671, 0.9888, 0.9121], ["O", 0.5637, 0.7829, 0.8954], ["O", 0.2107, 0.1113, 0.8297], ["La", 0.3108, 0.3091, 0.5865], ["Al", 0.9804, 0.3003, 0.668], ["La", 0.0053, 0.0367, 0.9423], ["O", 0.9092, 0.8753, 0.4806], ["O", 0.4967, 0.4044, 0.7929], ["Al", 0.7727, 0.0191, 0.5837], ["Al", 0.3568, 0.1063, 0.6944], ["O", 0.9344, 0.517, 0.5795], ["O", 0.4777, 0.5456, 0.6576], ["La", 0.2011, 0.76, 0.9148], ["La", 0.5421, 0.9183, 0.9441], ["O", 0.0268, 0.248, 0.7119], ["Al", 0.0683, 0.1036, 0.8324], ["La", 0.2595, 0.0359, 0.5063], ["O", 0.1493, 0.9153, 0.7313], ["La", 0.8253, 0.582, 0.8033], ["La", 0.8899, 0.5938, 0.7004], ["Al", 0.8337, 0.2308, 0.6046], ["O", 0.01, 0.7435, 0.8996], ["O", 0.4461, 0.996, 0.4987], ["O", 0.9127, 0.0014, 0.5818], ["O", 0.4305, 0.0456, 0.8261], ["O", 0.8444, 0.8924, 0.8887], ["O", 0.1879, 0.9688, 0.9479], ["La", 0.4226, 0.869, 0.8565], ["La", 0.6197, 0.6709, 0.6856], ["O", 0.1215, 0.7661, 0.7886], ["O", 0.0822, 0.6566, 0.4864], ["Al", 0.821, 0.5123, 0.8982], ["O", 0.4235, 0.7774, 0.556], ["O", 0.9619, 0.758, 0.728], ["La", 0.8578, 0.7605, 0.9372], ["O", 0.6622, 0.7697, 0.5838], ["O", 0.5802, 0.863, 0.8131], ["O", 0.865, 0.3226, 0.985], ["O", 0.1783, 0.7199, 0.7078], ["O", 0.0461, 0.5984, 0.6603], ["O", 0.4486, 0.6586, 0.717], ["O", 0.2518, 0.1092, 0.5674], ["O", 0.3521, 0.5838, 0.7935], ["O", 0.7369, 0.0312, 0.7607], ["O", 0.7371, 0.9102, 0.9544], ["Al", 0.7256, 0.1613, 0.778], ["La", 0.5429, 0.1466, 0.8625], ["O", 0.2789, 0.4827, 0.5959], ["O", 0.977, 0.8568, 0.9718], ["O", 0.415, 0.3994, 0.4626], ["Al", 0.7614, 0.4116, 0.6527], ["O", 0.9276, 0.3072, 0.8728], ["O", 0.6912, 0.2636, 0.8781], ["O", 0.8608, 0.5354, 0.4898], ["La", 0.867, 0.3905, 0.5367], ["O", 0.1621, 0.6127, 0.8728], ["O", 0.4644, 0.5381, 0.532], ["O", 0.9604, 0.5166, 0.9057], ["Al", 0.3057, 0.8315, 0.5744], ["O", 0.0415, 0.9869, 0.8073], ["O", 0.0643, 0.014, 0.5066], ["La", 0.7731, 0.0922, 0.6874], ["O", 0.7836, 0.3573, 0.6078], ["Al", 0.0142, 0.3369, 0.8345], ["O", 0.126, 0.3027, 0.5654], ["O", 0.5933, 0.1717, 0.7925], ["La", 0.5746, 0.4671, 0.8499], ["Al", 0.6825, 0.8358, 0.6266], ["O", 0.1353, 0.3808, 0.853], ["O", 0.105, 0.9498, 0.6507], ["O", 0.2287, 0.447, 0.9493], ["O", 0.787, 0.6465, 0.8907], ["O", 0.7989, 0.2481, 0.8072], ["O", 0.212, 0.8742, 0.54], ["La", 0.0969, 0.4983, 0.6079], ["O", 0.0957, 0.509, 0.733], ["La", 0.0741, 0.0585, 0.7037], ["O", 0.508, 0.3445, 0.5375], ["O", 0.9141, 0.1949, 0.6443], ["O", 0.2616, 0.3874, 0.7789], ["La", 0.5412, 0.1803, 0.6406], ["Al", 0.0255, 0.6148, 0.8798], ["O", 0.8989, 0.9766, 0.6968], ["O", 0.3694, 0.7316, 0.9039], ["La", 0.5998, 0.1622, 0.5337], ["Al", 0.5316, 0.9217, 0.6884], ["La", 0.0505, 0.1228, 0.5669], ["La", 0.9902, 0.8305, 0.8364], ["La", 0.5603, 0.3114, 0.739], ["La", 0.9033, 0.3325, 0.7545], ["O", 0.6313, 0.6235, 0.8196], ["O", 0.984, 0.635, 0.8325], ["O", 0.5737, 0.4946, 0.5972], ["Al", 0.5777, 0.4662, 0.5492], ["O", 0.7725, 0.4504, 0.8544], ["Al", 0.0939, 0.7872, 0.7398], ["La", 0.6992, 0.7857, 0.8518], ["La", 0.2267, 0.9422, 0.7936], ["O", 0.0587, 0.0784, 0.8825], ["O", 0.428, 0.0068, 0.9055], ["O", 0.2642, 0.737, 0.6093], ["O", 0.5809, 0.8543, 0.7288], ["O", 0.2833, 0.3903, 0.5236], ["Al", 0.8007, 0.309, 0.8522], ["O", 0.2564, 0.2563, 0.9022], ["O", 0.634, 0.1131, 0.982], ["Al", 0.411, 0.4222, 0.5114], ["La", 0.2531, 0.8514, 0.6646], ["O", 0.4466, 0.3318, 0.6306], ["Al", 0.7258, 0.5787, 0.4944], ["O", 0.3991, 0.9688, 0.6982], ["O", 0.468, 0.1248, 0.5833], ["O", 0.7525, 0.5492, 0.6538], ["O", 0.4095, 0.4365, 0.7256], ["O", 0.9428, 0.763, 0.5809], ["O", 0.048, 0.4186, 0.5029], ["La", 0.583, 0.8361, 0.5311], ["La", 0.7301, 0.2522, 0.9421], ["O", 0.741, 0.6844, 0.7319], ["La", 0.3928, 0.3806, 0.9255], ["O", 0.6808, 0.9901, 0.5481], ["La", 0.2014, 0.3507, 0.7133], ["La", 0.5298, 0.9963, 0.7725], ["La", 0.095, 0.3512, 0.9182], ["O", 0.7053, 0.5143, 0.5392], ["La", 0.8003, 0.6328, 0.5908], ["Al", 0.3901, 0.5475, 0.6961], ["O", 0.8315, 0.0979, 0.9313], ["Al", 0.3494, 0.0649, 0.5998], ["O", 0.7549, 0.9519, 0.6271], ["O", 0.1376, 0.6788, 0.9771], ["O", 0.7336, 0.276, 0.5092], ["O", 0.3915, 0.865, 0.9844], ["La", 0.4898, 0.7112, 0.777], ["Al", 0.5356, 0.4325, 0.6386], ["Al", 0.4907, 0.6752, 0.9172], ["O", 0.4621, 0.1882, 0.7097], ["O", 0.4469, 0.3179, 0.8667], ["O", 0.5337, 0.7095, 0.9634], ["O", 0.78, 0.7566, 0.65], ["O", 0.2593, 0.5251, 0.6826], ["Al", 0.3806, 0.4606, 0.7745], ["O", 0.6456, 0.0105, 0.8914], ["O", 0.0975, 0.3564, 0.6515], ["La", 0.031, 0.8161, 0.5285], ["O", 0.7557, 0.452, 0.9368], ["La", 0.28, 0.2794, 0.8332], ["La", 0.9365, 0.874, 0.6342], ["O", 0.7379, 0.2323, 0.7339], ["O", 0.9103, 0.2256, 0.5639], ["O", 0.525, 0.2784, 0.9527]]}, "structure_after_r2scan": {"lattice_angstrom": [[12.697, 0.0, 0.0], [0.0, 12.697, 0.0], [0.0, 0.0, 35.232]], "sites_fractional": [["Ga", 0.9826, 0.9829, 0.4595], ["In", 0.2802, 0.2853, 0.4416], ["Ga", 0.0071, 0.5236, 0.4733], ["In", 0.1947, 0.6995, 0.4481], ["Ga", 0.5112, 0.02, 0.4507], ["In", 0.7228, 0.2294, 0.4505], ["Ga", 0.5074, 0.4755, 0.4425], ["In", 0.7891, 0.7764, 0.4511], ["Sb", 0.111, 0.3919, 0.4086], ["Sb", 0.3872, 0.1267, 0.4029], ["Sb", 0.1124, 0.8757, 0.4085], ["Sb", 0.3815, 0.6231, 0.4098], ["Sb", 0.6242, 0.3622, 0.3977], ["Sb", 0.8898, 0.1259, 0.4121], ["Sb", 0.6198, 0.8751, 0.4102], ["Sb", 0.8993, 0.6272, 0.4074], ["Ga", 0.0069, 0.254, 0.3632], ["In", 0.2483, 0.9976, 0.3612], ["Ga", 0.9987, 0.7508, 0.3597], ["In", 0.2492, 0.5005, 0.3609], ["Ga", 0.4997, 0.2469, 0.3568], ["In", 0.7537, 0.003, 0.3638], ["Ga", 0.5003, 0.7528, 0.3629], ["In", 0.7588, 0.5086, 0.3616], ["Sb", 0.1164, 0.125, 0.3153], ["Sb", 0.3836, 0.375, 0.3153], ["Sb", 0.1164, 0.625, 0.3153], ["Sb", 0.3836, 0.875, 0.3153], ["Sb", 0.6164, 0.125, 0.3153], ["Sb", 0.8836, 0.375, 0.3153], ["Sb", 0.6164, 0.625, 0.3153], ["Sb", 0.8836, 0.875, 0.3153], ["Ga", 0.0, 0.0, 0.2703], ["In", 0.25, 0.25, 0.2703], ["Ga", 0.0, 0.5, 0.2703], ["In", 0.25, 0.75, 0.2703], ["Ga", 0.5, 0.0, 0.2703], ["In", 0.75, 0.25, 0.2703], ["Ga", 0.5, 0.5, 0.2703], ["In", 0.75, 0.75, 0.2703], ["Sb", 0.1164, 0.375, 0.2252], ["Sb", 0.3836, 0.125, 0.2252], ["Sb", 0.1164, 0.875, 0.2252], ["Sb", 0.3836, 0.625, 0.2252], ["Sb", 0.6164, 0.375, 0.2252], ["Sb", 0.8836, 0.125, 0.2252], ["Sb", 0.6164, 0.875, 0.2252], ["Sb", 0.8836, 0.625, 0.2252], ["Ga", 0.0, 0.25, 0.1802], ["In", 0.25, 0.0, 0.1802], ["Ga", 0.0, 0.75, 0.1802], ["In", 0.25, 0.5, 0.1802], ["Ga", 0.5, 0.25, 0.1802], ["In", 0.75, 0.0, 0.1802], ["Ga", 0.5, 0.75, 0.1802], ["In", 0.75, 0.5, 0.1802], ["Sb", 0.1164, 0.125, 0.1351], ["Sb", 0.3836, 0.375, 0.1351], ["Sb", 0.1164, 0.625, 0.1351], ["Sb", 0.3836, 0.875, 0.1351], ["Sb", 0.6164, 0.125, 0.1351], ["Sb", 0.8836, 0.375, 0.1351], ["Sb", 0.6164, 0.625, 0.1351], ["Sb", 0.8836, 0.875, 0.1351], ["Ga", 0.9996, 1.0, 0.0923], ["In", 0.2488, 0.253, 0.0874], ["Ga", 0.9951, 0.5033, 0.0899], ["In", 0.258, 0.741, 0.0921], ["Ga", 0.4966, 0.0019, 0.0897], ["In", 0.7496, 0.2502, 0.0892], ["Ga", 0.5056, 0.4925, 0.0884], ["In", 0.7523, 0.7459, 0.0881], ["Sb", 0.105, 0.3805, 0.0442], ["Sb", 0.3789, 0.121, 0.0404], ["Sb", 0.126, 0.8776, 0.0527], ["Sb", 0.3688, 0.6042, 0.0439], ["Sb", 0.6231, 0.3719, 0.0399], ["Sb", 0.8811, 0.1121, 0.0453], ["Sb", 0.6037, 0.866, 0.0472], ["Sb", 0.8882, 0.6257, 0.0381], ["Ga", 0.9774, 0.2571, 0.0032], ["In", 0.2617, 0.9651, 0.9992], ["Ga", 0.0331, 0.7597, 0.0031], ["In", 0.1967, 0.5362, 0.9962], ["Ga", 0.5267, 0.2137, 0.998], ["In", 0.728, 0.002, 0.0031], ["Ga", 0.4599, 0.7535, 0.0056], ["In", 0.7859, 0.4655, 0.9928], ["Al", 0.1334, 0.5906, 0.6956], ["O", 0.6203, 0.5243, 0.4676], ["O", 0.805, 0.478, 0.7462], ["La", 0.7861, 0.8472, 0.7424], ["O", 0.8201, 0.7818, 0.8022], ["O", 0.2205, 0.8887, 0.8622], ["O", 0.6209, 0.3509, 0.6638], ["O", 0.3254, 0.9213, 0.6028], ["O", 0.608, 0.117, 0.4674], ["O", 0.3601, 0.8402, 0.7878], ["O", 0.5537, 0.8194, 0.6483], ["O", 0.0473, 0.2023, 0.962], ["La", 0.239, 0.0614, 0.896], ["O", 0.1986, 0.2094, 0.4861], ["O", 0.024, 0.2186, 0.8104], ["O", 0.7261, 0.124, 0.6021], ["O", 0.7236, 0.7028, 0.4991], ["O", 0.9425, 0.4247, 0.8026], ["La", 0.1399, 0.5724, 0.8022], ["O", 0.5938, 0.0296, 0.6742], ["La", 0.392, 0.5981, 0.5883], ["Al", 0.1582, 0.3158, 0.5165], ["O", 0.8726, 0.3762, 0.6773], ["O", 0.2273, 0.1434, 0.7085], ["O", 0.4778, 0.5399, 0.9018], ["O", 0.3371, 0.1251, 0.6381], ["Al", 0.7543, 0.9868, 0.9093], ["O", 0.5478, 0.7798, 0.8932], ["O", 0.1967, 0.1058, 0.83], ["La", 0.2543, 0.3122, 0.6001], ["Al", 0.9818, 0.2969, 0.6637], ["La", 0.9932, 0.0342, 0.9429], ["O", 0.9042, 0.8697, 0.4779], ["O", 0.4893, 0.4054, 0.7887], ["Al", 0.7734, 0.998, 0.5818], ["Al", 0.3454, 0.1018, 0.6882], ["O", 0.924, 0.5016, 0.5783], ["O", 0.4663, 0.5343, 0.6542], ["La", 0.1847, 0.7594, 0.9133], ["La", 0.529, 0.9176, 0.9415], ["O", 0.0235, 0.2495, 0.7094], ["Al", 0.0542, 0.0994, 0.8331], ["La", 0.2569, 0.0269, 0.5033], ["O", 0.1318, 0.9177, 0.7295], ["La", 0.8085, 0.5738, 0.8005], ["La", 0.8747, 0.5863, 0.6989], ["Al", 0.8305, 0.2148, 0.6033], ["O", 0.9947, 0.7391, 0.8972], ["O", 0.4425, 0.9788, 0.4943], ["O", 0.9107, 0.9639, 0.5769], ["O", 0.4177, 0.0377, 0.8225], ["O", 0.8291, 0.8885, 0.8859], ["O", 0.1776, 0.965, 0.9484], ["La", 0.4073, 0.866, 0.8544], ["La", 0.6054, 0.6633, 0.6849], ["O", 0.1039, 0.7635, 0.7849], ["O", 0.0805, 0.6481, 0.4861], ["Al", 0.8074, 0.5083, 0.8959], ["O", 0.4123, 0.762, 0.5534], ["O", 0.9489, 0.7594, 0.7213], ["La", 0.8436, 0.7579, 0.9347], ["O", 0.6558, 0.7525, 0.5812], ["O", 0.5629, 0.8546, 0.81], ["O", 0.8691, 0.3271, 0.9797], ["O", 0.1679, 0.7209, 0.7055], ["O", 0.0322, 0.6025, 0.6613], ["O", 0.4376, 0.6457, 0.7147], ["O", 0.2461, 0.0961, 0.563], ["O", 0.3365, 0.5769, 0.7906], ["O", 0.7193, 0.0207, 0.7605], ["O", 0.7241, 0.9104, 0.952], ["Al", 0.7109, 0.1529, 0.7751], ["La", 0.5263, 0.143, 0.8595], ["O", 0.2504, 0.4908, 0.5923], ["O", 0.9653, 0.8505, 0.9705], ["O", 0.4051, 0.3861, 0.466], ["Al", 0.7534, 0.395, 0.6514], ["O", 0.9066, 0.3026, 0.8721], ["O", 0.6737, 0.2603, 0.8762], ["O", 0.8643, 0.5157, 0.4862], ["La", 0.8803, 0.3697, 0.5348], ["O", 0.1478, 0.6164, 0.8692], ["O", 0.4588, 0.5135, 0.5329], ["O", 0.9471, 0.5133, 0.9033], ["Al", 0.2938, 0.8188, 0.5708], ["O", 0.0257, 0.9842, 0.8077], ["O", 0.0588, 0.0091, 0.5039], ["La", 0.7617, 0.0848, 0.6818], ["O", 0.7779, 0.34, 0.6066], ["Al", 0.9945, 0.335, 0.8345], ["O", 0.1036, 0.273, 0.5595], ["O", 0.5771, 0.1679, 0.7877], ["La", 0.558, 0.4647, 0.8481], ["Al", 0.6751, 0.8189, 0.6241], ["O", 0.1131, 0.3849, 0.8532], ["O", 0.0932, 0.942, 0.6466], ["O", 0.2168, 0.4478, 0.948], ["O", 0.7744, 0.6423, 0.8882], ["O", 0.7826, 0.2391, 0.8051], ["O", 0.2011, 0.8601, 0.5359], ["La", 0.0828, 0.5551, 0.6023], ["O", 0.0856, 0.5114, 0.7331], ["La", 0.0614, 0.0576, 0.6984], ["O", 0.5269, 0.3265, 0.5346], ["O", 0.9194, 0.1849, 0.6414], ["O", 0.2502, 0.3804, 0.7776], ["La", 0.5283, 0.1757, 0.6351], ["Al", 0.0112, 0.6112, 0.8768], ["O", 0.8865, 0.9716, 0.6941], ["O", 0.3542, 0.7318, 0.9053], ["La", 0.6073, 0.1497, 0.5324], ["Al", 0.5208, 0.9149, 0.6831], ["La", 0.043, 0.0994, 0.5667], ["La", 0.9723, 0.8266, 0.8345], ["La", 0.5475, 0.3021, 0.7357], ["La", 0.8892, 0.3236, 0.7518], ["O", 0.6133, 0.6201, 0.8177], ["O", 0.9682, 0.6291, 0.8297], ["O", 0.5825, 0.489, 0.5953], ["Al", 0.5815, 0.4519, 0.5475], ["O", 0.7547, 0.4461, 0.8525], ["Al", 0.079, 0.7884, 0.7361], ["La", 0.6837, 0.7812, 0.8495], ["La", 0.21, 0.9396, 0.7922], ["O", 0.0448, 0.0735, 0.883], ["O", 0.416, 0.008, 0.9031], ["O", 0.2465, 0.7253, 0.6052], ["O", 0.5665, 0.8479, 0.7243], ["O", 0.2865, 0.3535, 0.5322], ["Al", 0.7827, 0.3041, 0.8495], ["O", 0.2365, 0.2564, 0.9018], ["O", 0.6256, 0.1155, 0.9802], ["Al", 0.4099, 0.3902, 0.5163], ["La", 0.2426, 0.8465, 0.6603], ["O", 0.4347, 0.3315, 0.6219], ["Al", 0.7307, 0.563, 0.4925], ["O", 0.3876, 0.9638, 0.6914], ["O", 0.4717, 0.0983, 0.5797], ["O", 0.7397, 0.5321, 0.6537], ["O", 0.3907, 0.4262, 0.7224], ["O", 0.9621, 0.7309, 0.5848], ["O", 0.0589, 0.4087, 0.5011], ["La", 0.5766, 0.8239, 0.5296], ["La", 0.7224, 0.2512, 0.9393], ["O", 0.7272, 0.6763, 0.7312], ["La", 0.3782, 0.3773, 0.9237], ["O", 0.6808, 0.9729, 0.5459], ["La", 0.1905, 0.3473, 0.7134], ["La", 0.5167, 0.9888, 0.7693], ["La", 0.0775, 0.3514, 0.9188], ["O", 0.7097, 0.498, 0.5368], ["La", 0.7775, 0.6019, 0.5909], ["Al", 0.3779, 0.5377, 0.6927], ["O", 0.8195, 0.0944, 0.9296], ["Al", 0.3456, 0.0545, 0.5945], ["O", 0.7538, 0.9303, 0.6247], ["O", 0.1286, 0.6762, 0.9766], ["O", 0.7432, 0.2636, 0.5066], ["O", 0.387, 0.8682, 0.9856], ["La", 0.4734, 0.7048, 0.7751], ["Al", 0.5292, 0.4243, 0.6344], ["Al", 0.476, 0.6739, 0.9165], ["O", 0.4513, 0.1826, 0.703], ["O", 0.4269, 0.3151, 0.864], ["O", 0.5225, 0.7104, 0.9621], ["O", 0.767, 0.7371, 0.649], ["O", 0.246, 0.5235, 0.6798], ["Al", 0.3685, 0.454, 0.7719], ["O", 0.6332, 0.0091, 0.8882], ["O", 0.1024, 0.3466, 0.6461], ["La", 0.015, 0.8163, 0.5313], ["O", 0.7445, 0.4503, 0.9353], ["La", 0.2542, 0.2793, 0.8335], ["La", 0.9284, 0.8481, 0.637], ["O", 0.7281, 0.2206, 0.7306], ["O", 0.897, 0.197, 0.5612], ["O", 0.5104, 0.2782, 0.9519]]}, "definitions": "The barrier for holes is the channel's valence edge less the insulator's, and that for electrons is the insulator's conduction edge less the channel's. By our own rule, the glass's valence edge passes over one filled level for every 20 anions, which in oxides usually puts it 0.2 to 0.7 eV under the highest, and with nitrogen can put it further. Its conduction edge passes over up to as many empty levels that are spread over fewer than ten atoms.", "notes_on_the_results": {"caveats": ["The channel has next to no gap in this calculation, and any that the real one has would lower the barrier for electrons."]}, "run_times": ["r²SCAN and HSE06 on the channel's crystal in our DFT code (8 atoms): 296 s on 16 vCPUs (Intel Xeon).", "melt, quench and vibrations of the glass with PET-MAD, 6 runs (100 atoms): 806 to 864 s each on 4 vCPUs (Intel Xeon).", "r²SCAN relaxation of the glass in our DFT code, 6 runs (100 atoms): 93 to 363 s each on 16 vCPUs (AMD EPYC, Intel Xeon).", "levels of the glass in our DFT code, once with HSE06 and twice with dielectric-dependent PBE0, 6 runs (100 atoms): 216 to 385 s each on 16 vCPUs (AMD EPYC).", "melt and quench of the insulator on the channel with PET-MAD, 10 runs (265 atoms): 784 to 1,376 s each on 16 vCPUs (AMD EPYC, Intel Xeon).", "r²SCAN relaxation of the stack in our DFT code, 10 runs (265 atoms): 485 to 908 s each on 16 vCPUs (AMD EPYC, Intel Xeon)."]}